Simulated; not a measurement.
{"series": "desorption of a group V dimer, as the top layers change (reaction: 2 Sb (top layer) → Sb₂(g) + a dimer vacancy; crystal: Si; face: (001)-2×1; cover of the other sites: none; strain: strained by −3.0% in its plane; at the two atoms of one dimer (bare Sb and bare Sb))", "what_changes": "the top layers", "about": "These values are gathered from the members' own records, and the series may have further members that aren't given here. A pair of members is compared in the methods that have both. The methods disagree on it if two put it in opposite orders, each by more than any stated margin, and it's otherwise too close to tell if one is within that margin. Signs are counted likewise. A percentage is null where the mean size is within the margin. Agreement between methods doesn't show that they're right.", "quantities": [{"quantity": "the reaction energy, in eV", "methods_and_checks": ["Plane-wave PAW DFT on slabs in the DFT code, with no zero-point terms. A learned potential proposed the structures, r²SCAN+rVV10 converged them, and any other method is a single point on those. This sort of step hasn't been checked against measurements. Where 17 of our saddles' energies from the gas were set against experiments, mostly for small molecules on silicon and metals, r²SCAN+rVV10 was off by 0.38 eV on average (70% of their mean size), and too low in 16. On the same structures the error was 0.30 eV (55%) in rev-vdW-DF2, 0.28 eV (51%) in RPBE. RPBE has no dispersion term, so can put a state that dispersion binds, as it does a large adsorbed molecule, far too high. The methods' agreement is therefore also counted without it."], "members": [{"member": "one whole layer of the element that leaves", "note": "Its own record lists a doubt.", "r²SCAN+rVV10": 3.66, "HSE06-D3(BJ)": 4.65, "rev-vdW-DF2": 3.07, "RPBE": 1.85}, {"member": "the crystal's own", "note": "Its own record lists a doubt. The program warned of one of its states in rev-vdW-DF2.", "r²SCAN+rVV10": 4.78, "HSE06-D3(BJ)": 5.67, "rev-vdW-DF2": 4.55}]}]}